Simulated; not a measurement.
{"formula": "Cu3Mn3S8", "space_group": "R-3m", "property": "magnetic ground state among collinear orders", "method": {"name": "r²SCAN", "program": "dft", "known_error": "On metals of V to Ni other than oxides and halides in our tests, it told rightly whether a magnet has a net moment or is an antiferromagnet in 82 of 96, made strong magnets' net moments 14% too large on average, and gave moments to 13 of 22 that have no magnetic order. Its competing phases and elements may have used any of our builds. Put on one zero, their energies agreed within 0.13 meV per atom in nine of ten, but about one magnetic run in fifty ended in another state."}, "notes": ["The moments are spins alone, and a site's is that within a sphere whose radius is about 0.4 of its atom's shortest bond.", "A label such as Cu1 counts that element's sites, in the structure's order.", "The polarisation is averaged over about 0.1 eV.", "Moments that are too large can reverse the polarisation's sign, as they do in iron.", "In our tests r²SCAN made most magnetic metals' net moments too large, a few by over half. A weak moment can be several times too large, and even a large one may not be real.", "Without a U, r²SCAN can turn an insulating sulfide or selenide with moments into a metal, as r²SCAN did GaV₄S₈ in our tests, though most such metals had no gap in HSE06 either."], "caution": "Some of these results are doubtful; see the notes after them.", "values": {"magnetic_order": "ferrimagnetic", "kind_of_order_is_decided_in_this_method": true, "net_moment_μB_per_formula_unit": 8.14, "magnetisation_T": 0.4, "site_moments_μB": {"Cu1": -0.39, "Cu2": -0.16, "Mn": 3.21, "S1": -0.1, "S2": -0.15}, "spin_polarisation_at_fermi_level_percent": 64, "list_of_orders": [{"order": "parallel spins on Mn with Cu1 opposed", "energy_meV_per_magnetic_atom": 0}, {"order": "spins opposed in none of the Mn–Mn pairs at 3.46 Å, none at 6.00 Å and half at 6.02 Å (0.3 μB on only 1/3 of the Cu)", "energy_meV_per_magnetic_atom": 20}, {"order": "spins opposed in none of the Mn–Mn pairs at 3.46 Å, none at 6.00 Å and half at 6.02 Å (0.3 μB on only 1/6 of the Cu)", "energy_meV_per_magnetic_atom": 21}, {"order": "spins opposed in none of the Mn–Mn pairs at 3.46 Å, none at 6.00 Å and all at 6.02 Å (0.3 μB on only 1/3 of the Cu)", "energy_meV_per_magnetic_atom": 39}]}, "structure": {"cell": {"a": 6.929, "c": 17.046}, "sites": [["Cu", "3a", 0, 0, 0], ["Cu", "6c", 0, 0, 0.3789], ["Mn", "9d", 0.5, 0, 0.5], ["S", "6c", 0, 0, 0.2442], ["S", "18h", 0.156, 0.844, 0.0879]], "relaxed_in": "r²SCAN", "starting_structure": "a calculated one from the Alexandria database"}, "ground_state": {"method": "r²SCAN", "program": "dft", "energy_above_hull_meV_per_atom": 23}, "notes_on_the_results": {"notes": ["By their coarse meshes of k-points, the list's energies can be several meV off.", "This is the lowest state found from 17 collinear starts. The list's distances and energies, per Mn, are from rougher runs with fewer k-points, on the structure relaxed from parallel spins. With the two compared states relaxed and with the full k-points, the best other state of short period whose large spins aren't parallel (spins opposed in none of the pairs at 3.46 Å, none at 6.00 Å and all at 6.02 Å) lies 38 meV per Mn higher. An order that turns over less often, as with two layers up and two down, or unevenly, as with one spin in four, lies closer to parallel spins, at +21 meV per Mn with the full k-points, but isn't counted as the best other state. The list leaves out further states, from +41 up."]}}